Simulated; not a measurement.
{"formula": "Li2ScInS4", "space_group": "P2/m", "property": "spin–orbit splittings at the band edges", "method": {"name": "r²SCAN with spin–orbit coupling", "program": "dft", "known_error": "In our tests on 11 semiconductors with no atom heavier than tellurium, r²SCAN's split-off energies were typically 5% under the measured ones (in Carrier and Wei, arXiv:cond-mat/0403409), while its gaps are usually too narrow, and its spin splittings have had only one test against measurement (Sakano et al., arXiv:1205.3005)."}, "notes": ["The bands, and so the gap, were made self-consistent with spin–orbit coupling, with no atom moved.", "The crystal has an inversion, which with time reversal keeps every level twofold, so no band's spins are split.", "Coordinates of k are in the reciprocal axes of the conventional cell.", "The remaining notes are on the crystal's structure and ground state.", "The gap in r²SCAN is typically 20 to 30% too narrow, by our tests."], "values": {"r²SCAN_gap_without_the_coupling_eV": 1.74, "r²SCAN_gap_with_the_coupling_eV": 1.73, "valence_top_at": "near k = (0.25, 0, 0.08)", "conduction_bottom_at": "zone-boundary point k = (0.5, 0.5, −0.5)", "valence_spin_splitting_meV": 0, "valence_spin_splitting_coefficient_α_eV_Å": 0, "conduction_spin_splitting_meV": 0, "conduction_spin_splitting_coefficient_α_eV_Å": 0}, "structure": {"cell": {"a": 6.454, "b": 3.719, "c": 6.512, "beta": 109.51}, "sites": [["Li", "1a", 0, 0, 0], ["Li", "1e", 0.5, 0.5, 0], ["Sc", "1f", 0, 0.5, 0.5], ["In", "1g", 0.5, 0, 0.5], ["S", "2m", 0.2409, 0, 0.7419], ["S", "2n", 0.2515, 0.5, 0.2583]], "relaxed_in": "r²SCAN", "starting_structure": "a calculated one from the Alexandria database"}, "ground_state": {"method": "r²SCAN", "program": "dft", "energy_above_hull_meV_per_atom": 38, "magnetic_order": "none"}, "notes_on_the_results": {"notes": ["Without the coupling, neither edge is a threefold level that lies clear of the other bands, so no split-off energy is given."]}, "run_times": {"this_property": ["r²SCAN+SOC single point with band energies (8 atoms, 54 k-points, with a search for the band edges over many further k-points): 6 s on 16 vCPUs (Intel Xeon)."]}}